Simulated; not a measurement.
{"formula": "MnTiTe4", "space_group": "P-3m1", "property": "magnetic moments under pressure", "method": {"name": "r²SCAN+rVV10, from cells of slightly less and more volume with the shape and atoms relaxed, at 0 K", "program": "dft", "known_error": "In our tests of r²SCAN on three strongly magnetic metals, the net moment's fall with pressure was within 12% of the measured one in two of them, but three times too small in YFe₂, and in 29 crystals whose d ln m/d ln V was 1 or more, another meta-GGA found no magnetic order in half, and typically differed by a factor of two in the rest."}, "notes": ["Its molecules, chains or layers are only weakly bound to one another, so the modulus, and any slope per GPa, is rough.", "The values leave out spin–orbit coupling.", "The remaining notes are on the crystal's structure and ground state.", "r²SCAN+rVV10 can give a metal moments that are too large, or that the real one lacks, and can choose the wrong order."], "values": {"log_moment_slope_with_log_volume": 0.88, "hydrostatic_bulk_modulus_GPa": 27.1}, "structure": {"cell": {"a": 3.837, "c": 12.757}, "sites": [["Mn", "1a", 0, 0, 0], ["Ti", "1b", 0, 0, 0.5], ["Te", "2d", "1/3", "2/3", 0.1196], ["Te", "2d", "1/3", "2/3", 0.6309]], "relaxed_in": "r²SCAN+rVV10", "starting_structure": "a guess, made by putting other elements into another crystal's structure, and relaxing or resizing it with learned potentials"}, "ground_state": {"method": "r²SCAN+rVV10", "program": "dft", "energy_above_hull_meV_per_atom": 13, "magnetic_order": "ferromagnetic"}, "notes_on_the_results": {"notes": ["With 2% less and more volume (steps of 0.02 in ln V), and the shape and atoms relaxed, in the same magnetic order, the pressure changes by +0.59 and −0.50 GPa, which is a bulk modulus of 27.1 GPa. Each 1% of volume changes a by 0.13% and c by 0.73%.", "The integral of the spin density's size, which is 0.76 μB per atom, changes by −1.99% when squeezed and by +1.54% when stretched, so d ln m/d ln V is 0.88. The net moment changes by −0.027 and +0.024 μB per formula unit."]}, "run_times": {"this_property": ["r²SCAN+rVV10 relaxation in a fixed cell, 7 runs (6 atoms, 676 k-points, spin-polarised): from 10 s (2 steps) to 23 s (4 steps) on 16 vCPUs (AMD EPYC), summing to 1.8 min."]}}